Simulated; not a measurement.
{"reaction": "Mg(OMe)2 → MgH(OMe) + HCHO", "what": "β-Hydride elimination from OMe in dimethoxomagnesium, in the gas", "ligands": {"OMe": "methoxo"}, "about": "Each species is calculated as one uncharged molecule in vacuum, in its lowest form found, whatever its form in a real solid, liquid or vapour. Molecules are chosen to fill series, and some have never been made.", "series": ["β-Hydride elimination from OMe in M(OMe)2, in the gas", "β-Hydride elimination from X in MgX2, in the gas"], "method": {"program": "The DFT code, in Gaussian basis sets, with all electrons and scalar relativity (X2C).", "structures": "Shapes, conformers and spins were searched with the learned potential OrbMol-v2. The lowest few of each spin were then relaxed in PBE0-D3(BJ), which also gave the harmonic vibrations. That used x2c-TZVPPall on C and H, and the energies' basis on other atoms.", "energies": "Single points on those structures, each with a search for lower electronic states, in x2c-TZVPPall (quadruple zeta from K on) with added diffuse functions, and with no counterpoise correction. Open shells are unrestricted, and so is a singlet where that lowers it. Each species has the spin that is lowest in ωB97M-V, which is the main method. ωB97M(2) is a double hybrid.", "CCSD(T)": "On restricted Hartree–Fock orbitals, in x2c-TZVPPall, plus MP2's change on going to x2c-QZVPPall with added diffuse functions. Hf to Hg instead have cc-pwCVTZ-PP and cc-pwCVQZ-PP, with core potentials. The valence is correlated, with any shells just under it, and the rest is frozen. It isn't extrapolated to a complete basis.", "thermal_terms": "An ideal gas at 1 bar, of rigid rotors with PBE0-D3(BJ)'s unscaled harmonic vibrations. The entropy of modes under about 100 cm⁻¹ is damped by Grimme's formula. Only one conformer counts, so entropies and free energies of floppy molecules are rough. All the methods share these terms, and the spin–orbit shift.", "charges_and_bond_orders": "Intrinsic charges and spin populations come from the DFT code's own form of intrinsic atomic orbitals, and bond orders are Wiberg–Mayer indices in similar orbitals.", "spin_orbit_coupling": "Only degenerate radicals' first-order lowering is counted, from their PBE0 orbitals, or for a free atom from the DFT code's built-in PBE atom."}, "check_against_measurements": "This kind of step is unchecked, as the check had no such case. On 16 measured enthalpies of reductive elimination (of H2, CH4, SiH4 or a halogen, mostly from groups 13 and 14), ωB97M-V is off by a mean of 11 kJ/mol (3.7%), and passes the marks that were set beforehand.", "check_of_the_search": "Of 139 random reactions that were searched again, with 2.5 times the effort and other random starts, 0 of 263 species and 2 of 32 saddles came out over 4 kJ/mol lower. The largest fall in a barrier was 41 kJ/mol (13%). The reaction enthalpies moved by a mean of 0.1 kJ/mol (0.04%). That leaves out 1 whose repeat hadn't ended.", "products_less_reactants": {"enthalpy_at_298_K_kJ_per_mol": {"ωB97M-V": 186.4, "PBE0-D3(BJ)": 196.5, "r²SCAN-D4": 198.7, "ωB97M(2)": 185.0, "CCSD(T)": 194.2}, "agreement": "The 5 values agree on its sign. They span 14 kJ/mol, or 7% of ωB97M-V's.", "its_parts_kJ_per_mol": {"ωB97M-V electronic energy": 209.9, "spin–orbit shift": 0.0, "PBE0-D3(BJ) zero-point energy": -24.6, "heating to 298 K": 1.2}, "PBE0-D3(BJ)_entropy_at_298_K_J_per_mol_K": 140, "ωB97M-V_Gibbs_energy_at_1_bar_kJ_per_mol": {"298 K": 145, "500 K": 113, "700 K": 80}, "D3(BJ)_dispersion's_part_of_PBE0's_value_kJ_per_mol": 3.4}, "barrier": {"path": "One step, in the reactant's spin, in which a hydrogen moves from the ligand's β carbon to the centre, through a four-membered ring. No other mechanism was searched, and one may be faster.", "search": "It's the lowest found in 24 tries with the learned potential OrbMol-v2, refined in PBE0-D3(BJ). It was followed downhill to both sides in PBE0-D3(BJ) too.", "check_against_measurements": "This reaction counts as unchecked, as the check had too few cases like it. A check on 9 measured activation energies (of β-hydride elimination from alkyls of B, Al and Ga, and of the decay of SiH4, Si2H6 and GeH4) missed its marks, as only 5 gave a saddle in PBE0. With ωB97M-V added for such saddles, 9 of the same cases give one, and ωB97M-V is off by a mean of 10 kJ/mol (6.3%), and most on Si2H6, whose saddle lies under its products. Its changes between like molecules are 83% off, and too few are clear for a verdict.", "notes": ["In enthalpy the saddle lies below the separate products, so parting those takes more than this barrier."], "from_the_separate_reactants_to_the_saddle_without_tunnelling": {"enthalpy_at_298_K_kJ_per_mol": {"ωB97M-V": 159.6, "PBE0-D3(BJ)": 165.3, "r²SCAN-D4": 161.0, "ωB97M(2)": 160.1, "CCSD(T)": 166.1}, "agreement": "The 5 values agree on its sign. They span 6 kJ/mol, or 4% of ωB97M-V's.", "its_parts_kJ_per_mol": {"ωB97M-V electronic energy": 179.6, "spin–orbit shift": 0.0, "PBE0-D3(BJ) zero-point energy": -19.4, "heating to 298 K": -0.6}, "PBE0-D3(BJ)_entropy_at_298_K_J_per_mol_K": 18, "ωB97M-V_Gibbs_energy_at_1_bar_kJ_per_mol": {"298 K": 154, "500 K": 150, "700 K": 144}, "D3(BJ)_dispersion's_part_of_PBE0's_value_kJ_per_mol": -1.3}, "saddle_in_PBE0-D3(BJ)": {"imaginary_wavenumber_cm⁻¹": 290, "breaking": [{"bond": "C–H", "length_Å": 2.447, "order": 0.1}, {"bond": "Mg–O", "length_Å": 2.133, "order": 0.08}], "forming": [{"bond": "Mg–H", "length_Å": 1.747, "order": 0.43}], "moving_hydrogen's_intrinsic_charge_e": -0.62, "centre's_intrinsic_charge_e": 1.56, "atoms_Å": "Mg 0.000 0.000 0.000; C 2.225 -1.584 -1.537; O 1.276 -0.954 -0.771; H 2.034 -1.471 -2.615; H 3.234 -1.187 -1.350; H 2.265 -2.664 -1.332; C -1.925 1.797 -0.390; O -1.094 1.395 -1.187; H -1.916 2.841 -0.042; H -2.754 1.170 -0.039; H -0.915 0.480 1.409"}}, "rates": {"method": "Transition-state theory for this one path, with no tunnelling or recrossing. It's capped where the step or its reverse would outrun the collisions of hard spheres 5 Å across. It's the forward rate alone, in the high-pressure limit, so a small molecule at a reactor's pressure can be far slower, and a surface far faster. The rates aren't checked against measurements, and an error of 10 kJ/mol changes one 8-fold at 300 °C. The methods share their entropies, whose error can be tenfold too, and isn't in the spread.", "200 °C": {"log10_of_the_rate_per_s": {"ωB97M-V": -3.6, "PBE0-D3(BJ)": -4.2, "r²SCAN-D4": -4.3, "ωB97M(2)": -3.7, "CCSD(T)": -4.3}, "spread_across_methods_in_powers_of_ten": 0.7, "in_ωB97M-V": {"set_by": "the saddle", "ΔH_kJ_per_mol": 160, "log10_of_the_prefactor_of_exp(−ΔH/RT)_per_s": 14.1}}, "300 °C": {"log10_of_the_rate_per_s": {"ωB97M-V": -0.4, "PBE0-D3(BJ)": -0.9, "r²SCAN-D4": -0.5, "ωB97M(2)": -0.4, "CCSD(T)": -1.0}, "spread_across_methods_in_powers_of_ten": 0.6, "in_ωB97M-V": {"set_by": "the saddle", "ΔH_kJ_per_mol": 160, "log10_of_the_prefactor_of_exp(−ΔH/RT)_per_s": 14.2}}, "400 °C": {"log10_of_the_rate_per_s": {"ωB97M-V": 1.9, "PBE0-D3(BJ)": 1.4, "r²SCAN-D4": 1.8, "ωB97M(2)": 1.8, "CCSD(T)": 1.4}, "spread_across_methods_in_powers_of_ten": 0.5, "in_ωB97M-V": {"set_by": "the saddle", "ΔH_kJ_per_mol": 161, "log10_of_the_prefactor_of_exp(−ΔH/RT)_per_s": 14.3}}}, "species": [{"species": "Mg(OMe)2", "name": "dimethoxomagnesium", "formula": "C2H6MgO2", "spin": "singlet", "starts_relaxed": {"by the learned potential": 32, "by DFT, until clearly higher": 1}, "in_PBE0-D3(BJ)": {"bonds_to_the_centre": [{"ligand": "OMe", "count": 2, "distances_Å": {"Mg–O": 1.756}, "bond_order": 0.3, "relaxed_force_constant_N_per_m": 367, "ligand's_intrinsic_charge_e": -0.88}], "angles_degrees": {"O–Mg–O": [180]}, "centre's_charge_e": {"intrinsic": 1.76, "Bader": 1.77}, "dipole_moment_D": 0.0, "highest_filled_level_eV": -7.08, "orbital_gap_eV": 5.99, "zero_point_energy_kJ_per_mol": 215.9, "entropy_at_298_K_J_per_mol_K": 360, "strongest_harmonic_infrared_bands_[cm⁻¹,km/mol]": [[163, 212], [759, 50], [1292, 806], [2966, 301], [3016, 272]], "atoms_Å": "Mg 0.000 0.000 0.000; C 2.349 -1.813 -1.004; O 1.318 -1.016 -0.562; H 2.229 -2.086 -2.061; H 3.322 -1.311 -0.909; H 2.413 -2.750 -0.434; C -2.350 1.814 0.997; O -1.318 1.016 0.560; H -2.094 2.881 0.938; H -3.260 1.667 0.399; H -2.614 1.603 2.043"}}, {"species": "MgH(OMe)", "name": "hydrido(methoxo)magnesium", "formula": "CH4MgO", "spin": "singlet", "starts_relaxed": {"by the learned potential": 32, "by DFT, until clearly higher": 3}, "in_PBE0-D3(BJ)": {"bonds_to_the_centre": [{"ligand": "H", "count": 1, "distances_Å": {"Mg–H": 1.69}, "bond_order": 0.64, "relaxed_force_constant_N_per_m": 157, "ligand's_intrinsic_charge_e": -0.58}, {"ligand": "OMe", "count": 1, "distances_Å": {"Mg–O": 1.764}, "bond_order": 0.27, "relaxed_force_constant_N_per_m": 355, "ligand's_intrinsic_charge_e": -0.89}], "angles_degrees": {"H–Mg–O": [180]}, "centre's_charge_e": {"intrinsic": 1.47, "Bader": 1.63}, "dipole_moment_D": 0.03, "highest_filled_level_eV": -7.1, "orbital_gap_eV": 6.41, "zero_point_energy_kJ_per_mol": 121.2, "entropy_at_298_K_J_per_mol_K": 282, "strongest_harmonic_infrared_bands_[cm⁻¹,km/mol]": [[327, 586], [1276, 333], [1658, 179], [2967, 149], [3015, 138]], "atoms_Å": "Mg 0.000 0.000 0.000; H 0.746 1.032 1.110; C -1.387 -1.918 -2.063; O -0.779 -1.076 -1.160; H -0.683 -2.658 -2.469; H -2.215 -2.477 -1.606; H -1.803 -1.367 -2.917"}}, {"species": "HCHO", "name": "formaldehyde", "formula": "CH2O", "smiles": "C=O", "spin": "singlet"}], "run_times": ["search over shapes, conformers and spins, with the learned potential OrbMol-v2, 3 runs (4 to 11 atoms): 12 to 57 s each on 4 vCPUs (AMD EPYC, Intel Xeon).", "PBE0-D3(BJ) relaxations and vibrations, in the DFT code, 3 runs (4 to 11 atoms): 8 to 62 s each on 4 vCPUs (AMD EPYC).", "single points in four functionals, with PBE0's charges and bond orders, in the DFT code, 4 runs (4 to 11 atoms): 11 to 72 s each on 4 vCPUs (AMD EPYC).", "CCSD(T) in a triple-zeta basis, and MP2 in a quadruple-zeta one, in the DFT code, 3 runs (7 to 11 atoms): 16 to 55 s each on 8 vCPUs (AMD EPYC).", "CCSD(T) in a triple-zeta basis, and MP2 in a quadruple-zeta one, in the DFT code (4 atoms): 4 s on 4 vCPUs (AMD EPYC).", "search for the saddle point, with the learned potential OrbMol-v2 (11 atoms): 189 s on 4 vCPUs (AMD EPYC).", "PBE0-D3(BJ) saddle search and vibrations, in the DFT code (11 atoms): 210 s on 4 vCPUs (AMD EPYC)."]}